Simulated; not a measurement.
{"what": "Modifying a surface, as before an etch: O replaced by S, on bare rutile TiO₂(110)", "coverage": "2 exchanges in the cell, which is 1.7 per nm², or 1/3 for each (1×1) cell of the unreconstructed face", "series": "The coverage changes, through 1, 2, 3, 4, 6 and 9 in the cell.", "method": "Plane-wave PAW DFT in our DFT code, with a smooth cutoff centred on 570 eV, a Γ-centred 2×2 mesh, a dipole correction, and Gaussian smearing of 0.02 eV, extrapolated to zero. Slabs and gases were relaxed in r²SCAN+rVV10. RPBE, rev-vdW-DF2 and HSE06 are single points on the r²SCAN+rVV10 structures and lattice, and of those only rev-vdW-DF2 has dispersion. The cell keeps the untreated lattice, so a modified layer can be strained. Energies have no zero-point, thermal or spin–orbit terms, and none is a barrier. Each slab's energy had a search for lower electronic states, spin-polarised ones included (a lighter one in HSE06). Each gas is the lowest of a few shapes, in each functional's own lowest spin, which needn't be the measured ground state.", "starting_surface": "Ti₃₆H₁₂O₇₈, over 114.8 Å². The slab was cut from the bulk crystal, with 3 trilayers, of which the lowest is held. Its back has split water, which stands in for the crystal below. Binding on this face swings with the number of layers. On the bare slab, split water is bound about 0.1 eV (8%) more strongly than the mean for six and seven layers, and NH₃ within 2% of it. The slab's highest filled level lies in its lower half, about 0.3 eV inside the upper half's gap.", "search": "Basin hopping with short anneals, on the learned potentials PET-MAD-XS and PET-MAD-S (1.6), which have no spin, tried 6,464 structures, with the added atoms on the surface, in its bonds and beneath it. The surface's own atoms could move, but none was added or lost beyond the exchange, which fixes only the net composition. A structure didn't count if a molecule had come off, if two like added atoms had bonded, if one lay among the held atoms, or if it stood over 6 Å above the starting top. DFT calculated 16 of them and relaxed 10, with PET-MAD-S choosing the optimiser's steps. The lowest in this cell needn't be the real surface's form, nor one that it can reach.", "known_errors": "This surface's values haven't been checked against measurements. On elemental metals, r²SCAN+rVV10 overbound 14 measured adatoms by a mean 12% of their bonds (0.41 eV), and RPBE erred by 5%. Against nine measured enthalpies of reactions among main-group gases, the bare electronic energies were off by a mean 2% (0.16 eV) in r²SCAN+rVV10, 8% in RPBE, 5% in rev-vdW-DF2 and 2% in HSE06. Against four of tungsten's fluorides, which also lack spin–orbit coupling, r²SCAN+rVV10 overbound by a mean 7% (0.9 eV). Removal energies haven't been checked against measurements, and aren't etch rates. They can jump by several eV between coverages, with how well the hole heals. Of about 1,600 whose remaining atoms another calculation also reached, a fifth were over 10% lower with the rest in its lowest known form. RPBE's removal energies can be far below the others'. In one test each on Si, TiN and HfO₂, relaxing the slabs in RPBE at its own volume raised them by 1, 5 and 19% (up to 0.65 eV), which closed under a fifth of that difference. A second search, twice as hard and from another seed, ended over 0.05 eV a cell above or below the first in 3 of 78 plain overlayers, and in 33 of 76 rebuilt layers. Those 33 differed by a median 3% of the mean reaction energy (0.04 eV), and four by over 10%. On the same structures and one k-point, VASP differed from our DFT code by a mean 0.7% in both 173 reaction energies (0.01 eV) and 100 removal energies (0.03 eV).", "lowest_structure_in_r²SCAN+rVV10": "The added atoms lie on the surface, and break none of its back bonds.", "reaction_energies_eV (negative is downhill)": [{"reaction": "O(surface) + H₂S(g) → S(surface) + H₂O(g)", "mean_from_the_starting_surface": {"r²SCAN+rVV10": 0.68, "RPBE": 0.89, "rev-vdW-DF2": 0.67, "HSE06": 0.71}, "methods_on_its_sign": "they agree", "mean_from_1_to_2_in_the_cell": {"r²SCAN+rVV10": 0.68, "RPBE": 0.99, "rev-vdW-DF2": 0.67, "HSE06": 0.72}}, {"reaction": "O(surface) + 1/2 S₂(g) → S(surface) + 1/2 O₂(g)", "mean_from_the_starting_surface": {"r²SCAN+rVV10": 2.35, "RPBE": 2.49, "rev-vdW-DF2": 2.33, "HSE06": 2.38}, "methods_on_its_sign": "they agree"}], "the_modified_layer": {"about": "All in r²SCAN+rVV10, as means over each group. For the surface's own atoms, two numbers are the values before and after the modification. Bonds are judged by distance. A back bond joins two of the starting surface's atoms, other than H and terminal groups, and counts as broken once it's 25% longer or another atom has gone into it. ICOHP (more negative for a stronger covalent bond, and not a bond energy) and the bond order ICOBI come from our DFT code's own, still provisional projection, and compare only between bonds of the same elements. Bader's charges are left out where their basins are in doubt. Löwdin's depend on the projection, and show only trends.", "added_atoms": [{"atoms": "2 S, bonded to 3 Ti", "height_over_those_Å": 1.37, "Bader_charge_e": -0.93, "Löwdin_charge_e": -0.43, "S–Ti": {"length_Å": 2.443, "range_Å": [2.34, 2.59], "ICOHP_eV": -3.17, "ICOBI": 0.67}}], "lowest_and_highest_added_atom_over_the_starting_top_Å": [-0.09, 0.38], "mean_distance_to_the_nearest_like_added_atom_Å": {"S": 3.69}, "the_surface's_atoms": [{"atoms": "4 Ti, bonded to 1 S of the added atoms", "rise_Å": -0.06, "Bader_charge_e": [2.33, 2.26], "change_of_Löwdin_charge_e": -0.09, "back_bonds_an_atom": {"before": 5.8, "kept": 4.8, "lost_in_the_exchange": 1.0}, "kept_back_bonds": {"to": "O", "length_Å": [1.978, 1.944], "ICOHP_eV": [-4.13, -4.39], "ICOBI": [0.614, 0.655]}}, {"atoms": "1 Ti, bonded to 2 S of the added atoms", "rise_Å": 0.17, "Bader_charge_e": [2.33, 2.17], "change_of_Löwdin_charge_e": -0.2, "back_bonds_an_atom": {"before": 5.0, "kept": 4.0, "lost_in_the_exchange": 1.0}, "kept_back_bonds": {"to": "O", "length_Å": [1.904, 1.993], "ICOHP_eV": [-4.8, -3.89], "ICOBI": [0.743, 0.591]}}], "broken_back_bonds_in_the_cell": 0}, "levels_eV": {"about": "The edges are the highest filled and lowest empty levels on the mesh, from the vacuum over the top face. The whole slab's are often states of its untreated back, so the upper half's take only levels with a third or more of their weight above about the starting slab's middle, and can jump by 1 eV or more as a level crosses that share. They are a thin slab's, which may be surface states, and aren't the bulk's ionisation energy or electron affinity.", "edges": {"r²SCAN+rVV10": {"before": {"whole_slab": [-7.53, -5.29], "upper_half": [-7.93, -5.29]}, "after": {"whole_slab": [-7.47, -5.43], "upper_half": [-7.47, -5.42]}}, "HSE06": {"before": {"whole_slab": [-8.27, -4.87], "upper_half": [-8.65, -4.87]}, "after": {"whole_slab": [-8.01, -5.02], "upper_half": [-8.01, -5.0]}}}, "rise_of_the_vacuum_level_over_the_held_atoms'_potential": {"r²SCAN+rVV10": 0.2, "RPBE": 0.21, "rev-vdW-DF2": 0.16, "HSE06": 0.2}}, "other_structures": {"others_that_r²SCAN+rVV10_relaxed_to_within_0.01_to_0.2_eV_a_cell": 3, "some_with_other_sites_or_bonds (which needn't be the next lowest)": [{"r²SCAN+rVV10_energy_above_this_one_eV_a_cell": 0.04, "added_atoms": "2 S bonded to 2 Ti. Broken bonds of the surface's own: 0."}, {"r²SCAN+rVV10_energy_above_this_one_eV_a_cell": 0.58, "added_atoms": "1 S bonded to 1 Ti; 1 S bonded to 2 Ti. Broken bonds of the surface's own: 1."}]}, "structure": {"about": "Relaxed in r²SCAN+rVV10, in Cartesian Å, and without its 84 deepest atoms.", "cell": [[10.972, 0.0, 0.0], [3.312, 10.46, 0.0], [0.0, 0.0, 30.0]], "added": ["S 10.99 4.95 12.45", "S 7.83 6.82 11.99"], "others": ["O 7.61 9.65 12.09", "O 5.21 7.88 12.09", "O 6.71 0.78 12.08", "O 2.93 6.08 12.05", "O 9.04 2.61 12.02", "Ti 6.42 8.77 11.04", "O 2.85 3.55 11.04", "O 10.08 8.69 11.03", "O 9.13 0.09 11.02", "O 11.48 1.85 11.01", "Ti 8.89 10.28 11.00", "Ti 7.87 1.63 11.00", "Ti 4.13 6.96 10.98", "O 5.25 10.33 10.96", "O 5.25 5.27 10.95", "O 6.66 3.25 10.93", "Ti 1.84 5.25 10.90", "O 4.32 1.58 10.89", "O 2.92 8.59 10.86", "Ti 10.20 3.32 10.86", "Ti 9.87 6.53 10.81", "Ti 7.15 5.03 10.64", "O 11.74 6.89 10.63", "Ti 2.43 1.70 10.63", "Ti 4.75 3.43 10.62", "Ti 3.33 10.41 10.62", "Ti 11.89 8.74 10.59", "O 9.04 4.89 10.40", "O 7.66 9.46 9.56", "O 5.36 7.77 9.55", "O 11.55 4.26 9.54", "O 6.75 0.76 9.53", "O 2.96 6.02 9.50", "O 9.11 2.45 9.49", "O 9.58 6.94 8.88", "O 2.39 1.74 8.84", "O 4.76 3.48 8.83", "O 0.01 0.01 8.83", "O 7.05 5.30 8.82", "O 11.89 8.81 8.79"]}, "run_times": ["r²SCAN+rVV10 relaxation of the starting surface in our DFT code, with other functionals' single points (126 atoms): 2,396 s on 16 vCPUs (Intel Xeon).", "r²SCAN+rVV10 relaxations of a gas in our DFT code, with other functionals' single points, 4 runs (2 to 3 atoms): 143 to 800 s each on 8 vCPUs (AMD EPYC).", "relaxations with the treatment undone, on the learned potential PET-MAD-S (1.6): 301 s on 16 vCPUs (Intel Xeon Platinum 8259CL).", "HSE06 single points in our DFT code, from r²SCAN+rVV10's states (126 atoms): 1,237 s on 32 vCPUs (Intel Xeon).", "basin hopping on the learned potentials PET-MAD-XS and PET-MAD-S (1.6), 2 runs (126 atoms): 1,419 to 1,697 s each on 16 vCPUs (AMD EPYC, Intel Xeon).", "r²SCAN+rVV10 relaxations of a coverage's candidates in our DFT code, with other functionals' single points (126 atoms): 6,304 s on 16 vCPUs (AMD EPYC 9755).", "HSE06 single points in our DFT code, from r²SCAN+rVV10's states (126 atoms): 52 s on one H100."]}